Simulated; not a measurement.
{"formula": "La2SnS5", "space_group": "Pbam", "property": "point defect", "of": {"defect": "Sb on Sn's site"}, "method": {"name": "HSE06 supercell at one k-point, with the atoms held where r²SCAN left them after a search in PBEsol, and corrected for its size", "program": "VASP 6.6.1, with our DFT code for the band gap and the permittivities, and pydefect 0.10.1 for the correction", "known_error": "Twenty donors' levels were 0.13 eV from measured ones on average, but the eight deeper than 0.1 eV were 0.3 off and the worst 1.2."}, "notes": ["VASP then ran HSE06 on three of the defect's structures and on the perfect cell, with the atoms held. Those are the states that were stable in r²SCAN or might become so, and the hybrid hasn't tested any other charge. The valence-band top is the perfect cell's highest level, moved by r²SCAN's step from its k-point to the true top, and the gap of 0.6 eV is HSE06's by our DFT code. These values leave out spin–orbit coupling, which hardly changes the ground state's gap.", "Only the nearest neighbours are listed, so longer bonds may be left out."], "caution": "Some of these results are doubtful; see the notes after them.", "structure": {"cell": {"a": 7.978, "b": 11.352, "c": 4.024}, "sites": [["La", "4g", 0.0742, 0.3312, 0], ["Sn", "2b", 0, 0, 0.5], ["S", "2d", 0, 0.5, 0.5], ["S", "4g", 0.1867, 0.0697, 0], ["S", "4h", 0.1431, 0.7987, 0.5]], "relaxed_in": "r²SCAN", "starting_structure": "a calculated one from the Materials Project"}, "values": {"host_band_gap_eV": 0.59, "stable_charges": [1, 0, -1], "transition_levels": [{"charges": "+1/0", "above_valence_band_eV": 0.43, "below_conduction_band_eV": 0.16}, {"charges": "0/-1", "above_valence_band_eV": 0.5, "below_conduction_band_eV": 0.1}]}, "ground_state": {"method": "r²SCAN", "program": "our DFT code", "energy_above_hull_meV_per_atom": 0, "magnetic_order": "none"}, "notes_on_the_results": {"notes": ["Charges from +1 to −1 were calculated, in a supercell of 64 atoms whose images lie 11.3 Å apart. There, at one mean-value k-point, away from Γ, VASP relaxed ten defect structures with PBEsol, and then, with r²SCAN, the best at each charge that the defect held. A relaxation stops, often at its first step in the second functional, once it is predicted to gain under 4 meV more in the first or 8 meV in the second, and that gain is counted. One that runs out of steps may have up to 50 meV left. The size correction (after Kumagai and Oba) uses a static permittivity of 22 to 27 by axis, from our DFT code's perturbation theory with r²SCAN. That functional gives this crystal a direct gap of only 0.31 eV, so the permittivity is a rough one, from a coarse k-mesh that avoids the points of high symmetry.", "As the Fermi level rises through the gap, the defect's charge goes from +1 to 0, then −1. (+1/0) lies 0.43 eV above the valence-band top and 0.16 eV below the conduction-band bottom. (0/−1) lies 0.50 eV above the valence-band top and 0.10 eV below the conduction-band bottom.", "Counting from the valence-band top, the study from r²SCAN's energies, in the same gap, has (+1/0) at 0.40 eV; (0/−1) at 0.53 eV.", "At a charge of +1, it has 6 S at 2.53 to 2.60 Å, where Sn had 6 S at 2.55 to 2.63 Å. At a charge of 0, with one unpaired electron and 79% of the atoms' spin on one Sb and six S, it has 6 S at 2.60 to 2.68 Å, where Sn had 6 S at 2.55 to 2.63 Å. At a charge of −1, it has 6 S at 2.68 to 2.74 Å, where Sn had 6 S at 2.55 to 2.63 Å.", "Not every starting structure settled in the search for a distortion that traps an electron at a charge of +1, so a lower state at a charge of 0 may have been missed.", "The charge 0 is stable by only 0.04 eV, which is within this method's error, so it may not be stable at all. The level (0/−1) lies so near the conduction-band bottom that the charge −1 may not be stable.", "The remaining notes are on the crystal's structure and ground state.", "In r²SCAN, a gap as narrow as this crystal's is often half the real one, or less."]}, "run_times": {"this_property": ["Our DFT code, r²SCAN single point (16 atoms, 24 k-points): 13 s on 4 vCPUs (AMD EPYC).", "Our DFT code, HSE06 single point with band energies, 2 runs (16 atoms, 48 k-points): 2.0 min (bands at 1 k-point) and 2.6 min (bands at 4 k-points) on 32 vCPUs (AMD EPYC).", "Our DFT code, r²SCAN single point with band energies (16 atoms, 72 k-points, bands at 4 k-points): 24 s on 4 vCPUs (AMD EPYC).", "Our DFT code, r²SCAN DFPT permittivity and Born charges with their ground state (16 atoms, 30 k-points): 2.5 min on 16 vCPUs (AMD EPYC).", "Our DFT code, r²SCAN DFPT Γ-point phonons with their ground state (16 atoms, 30 k-points): 21 min on 16 vCPUs (AMD EPYC).", "pydefect, finite-size charge corrections, 12 runs: 2 to 3 s each on 4 vCPUs (AMD EPYC), summing to 34 s.", "Its runs, timed or not, include those on the perfect crystal, and the semilocal search for the defect's structures."]}}